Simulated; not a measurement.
{"formula": "Ti5Si3", "space_group": "P6_3/mcm", "property": "vacancy", "of": {"defect": "Ti vacancy", "charge": 0}, "method": {"name": "r²SCAN supercell, relaxed in a fixed cell", "program": "dft", "known_error": "In 25 pure metals the vacancy's energy was 0.3 eV from the measured one on average and up to 1.1 eV off; no alloy or metallic compound was checked, and of magnetic compounds only two oxides, whose O vacancies were 0.3 and 0.9 eV too high."}, "notes": ["An element's sites are numbered in the order in which the structure lists them."], "values": {"formation_energy_with_its_atom_put_in_its_element_eV": null, "element_as": null, "change_of_net_moment_muB": null}, "structure": {"cell": {"a": 7.446, "c": 5.109}, "sites": [["Ti", "4d", "1/3", "2/3", 0], ["Ti", "6g", 0.2505, 0, 0.25], ["Si", "6g", 0.608, 0, 0.25]], "relaxed_in": "r²SCAN", "starting_structure": "a measured one from the Crystallography Open Database"}, "ground_state": {"method": "r²SCAN", "program": "dft", "energy_above_hull_meV_per_atom": 0, "magnetic_order": "none"}, "notes_on_the_results": {"notes": ["Its energy isn't settled. It changes the moments of atoms over 5.0 Å away by up to 0.5 μB, so either its own holes or electrons have settled far from it, or the whole supercell has turned magnetic. In a supercell of 96 atoms that repeats every 10.2 Å, the calculation gave 2.84 eV for the vacancy on Ti1, against ω-Ti (space group P6/mmm, lower in r²SCAN than its usual form). The cell's net moment changed by 1.25 μB. A lone vacancy's energy in this crystal may be very different, so nothing here counts as a value. A learned potential (PET-OMat) gave DFT its first guess."]}, "run_times": {"this_property": ["The learned potential PET-OMat, relaxations of a supercell with a vacancy (95 atoms, 2 defect positions): 32 s on 16 vCPUs (Intel Xeon).", "r²SCAN relaxation in a fixed cell, 4 runs (3×3×3 k-mesh): from 9.2 min (95 atoms, 3 steps) to 32 min (95 atoms, spin-polarised, 3 steps) on 16 vCPUs (Intel Xeon), summing to 75 min.", "r²SCAN single point, 8 runs: from 12 s (16 atoms, 900 k-points) to 2.7 h (95 atoms, 150 k-points, spin-polarised) on 16 vCPUs, summing to 4.2 h.", "r²SCAN single point (16 atoms, 162 k-points): 29 s on 4 vCPUs (Intel Xeon).", "Together these used 87 vCPU-hours.", "Its runs, timed or not, include those on the perfect crystal, but not any shared ones behind its element's energy."]}}